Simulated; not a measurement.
{"property": "structure and energy of a dislocation's core", "host": "Cu", "host_structure": "fcc", "dislocation": "1/2⟨110⟩ edge dislocation", "burgers_vector": "1/2⟨110⟩, 2.52 Å long", "line": "⟨112⟩", "glide_plane": "{111}", "series": "The 1/2⟨110⟩ edge dislocation by host and by form, and the dislocations of Cu.", "cell": "A periodic cell of 372 atoms, 4.4 Å long along the line, has two straight dislocations of opposite sign. Each lies 22 Å from the nearest other, and the cell was strained to cancel its mean normal stresses across the line, which leaves shear stresses of up to 0.5 GPa. Like dislocations repeat every 39 Å on a glide plane, which makes a split or spread core narrower than a lone one.", "method": "Plane-wave PAW DFT, at 0 K, with no vibrations or spin–orbit coupling. Every run has a cutoff of 330 eV (the middle of its fade, and below the program's default for many elements), with the DFT code's larger frozen core for Cu, and Gaussian smearing of 0.25 eV. PBEsol relaxed the structures, at its own lattice. The values in r²SCAN and RPBE are single points on those, scaled to each one's own volume. Each supercell's energy follows the DFT code's search for lower electronic states, magnetic ones included. Forces are under 0.005 eV/Å on a 1×1×4 k-mesh that is shifted by a quarter step. The final energies are on nine shifted meshes, of 1×1×10 in PBEsol, r²SCAN and RPBE. Their mean stands for one with 3×3 points across the line, and twice as many along it as each has.", "search": "Classical potentials, fitted to other crystals of this sort or to this one, relaxed 60 starts from elasticity, some after heating. DFT relaxed 2 of their lowest results. Only neutral cells of this period were tried.", "definition": "Energies are for each Å of one dislocation, as the mean of the two. The excess is over the same atoms in the perfect crystal, and depends on this cell. The core's energy is that less the array's anisotropic elastic energy, for unsplit dislocations with a core radius of b. So it includes the splitting, whose width this cell sets. The excess volume is the cell's over the crystal's for the same atoms, at the crystal's length along the line. It includes the change that would cancel the final meshes' mean normal stresses across the line, by linear elasticity.", "known_errors": "Three cores were compared with electron micrographs, within a check that failed on semiconductors. r²SCAN makes Al's Lomer core compact, as seen. In PBEsol, Ti's prismatic edge is 7% too narrow, and the partials of Al's 60° dislocation are 24% too far apart (18–36% by other fits, with 30% allowed). Energies, bond lengths and all other cores, including every bcc one, are unchecked. In 8 split or spread cores, a cell with about a third fewer atoms raised the core's energy by 0.02 eV/Å (13%) on average, so a lone dislocation's is probably much lower, as the cell squeezes the splitting. Those tests of size had coarser k-meshes. The structure and its widths are from the relaxation's coarse mesh. In 58 tests of r²SCAN, PBEsol and RPBE on small cells, these settings gave forces within 0.5% of those at 600 eV with the default cores.", "excess_energy_eV_per_ang": {"PBEsol": 0.593, "r²SCAN": 0.577, "RPBE": 0.482}, "agreement": "They span 0.111 eV/Å, or 20% of their mean size.", "in_PBEsol": {"core_energy_eV_per_ang": 0.075, "elastic_energy_eV_per_ang": 0.518, "prefactor_K_eV_per_ang": 0.294, "excess_volume_ang3_per_ang": 2.5, "crystal": {"lattice_ang": {"a": 3.563}, "stiffness_GPa": {"C11": 210, "C12": 148, "C44": 94}}}, "structure_in_PBEsol": {"about": "z is along the line, and y normal to {111}. The atoms nearest to a core are given as element, x, y and z in Å from its middle, and Löwdin charge in e (less the cell's mean).", "cell_ang": [[39.29, 0.0, 0.0], [0.07, 24.67, 2.18], [0.0, 0.0, 4.36]], "one of the two cores": {"atoms_unlike_the_crystal's_by_common_neighbour_analysis_in_4.36_ang_of_line": {"bcc": 2, "hcp": 10, "other": 8}, "least_and_greatest_Voronoi_volume_percent_over_the_crystal's": [-2.6, 5.9], "x_ang_at_which_the_edge_component's_slip_reaches_10_25_50_75_and_90_percent": [-9.6, -5.5, -0.1, 5.3, 9.5], "atoms": ["Cu 0.03 -0.78 1.90 -0.01", "Cu -1.18 -0.78 4.09 -0.01", "Cu 1.24 -0.78 4.10 -0.01", "Cu -2.38 -0.79 1.95 -0.01", "Cu 2.44 -0.80 1.96 -0.01", "Cu -3.57 -0.80 4.19 -0.01", "Cu 3.63 -0.82 4.20 -0.01", "Cu 0.04 1.29 3.23 0.00", "Cu -1.29 1.29 1.05 0.00", "Cu 1.38 1.29 1.04 0.00", "Cu -4.77 -0.80 2.08 -0.01", "Cu -2.64 1.29 3.21 0.00", "Cu 4.82 -0.81 2.09 -0.01", "Cu 2.73 1.28 3.21 0.00", "Cu -3.99 1.30 1.00 0.00", "Cu 4.08 1.29 0.99 0.00", "Cu -5.96 -0.76 4.33 -0.01", "Cu 6.02 -0.77 4.34 -0.01", "Cu -5.35 1.33 3.14 0.00", "Cu 5.44 1.32 3.13 0.00", "Cu -7.16 -0.69 2.20 0.00", "Cu 7.22 -0.70 2.21 0.00", "Cu -6.69 1.38 0.92 0.00", "Cu 6.78 1.37 0.91 0.00", "Cu -8.37 -0.62 0.05 0.00", "Cu 8.43 -0.63 0.06 0.00", "Cu -9.60 -0.56 2.26 0.00", "Cu -8.02 1.44 3.07 0.00", "Cu 8.11 1.42 3.06 0.00", "Cu 9.66 -0.57 2.26 0.00", "Cu -10.83 -0.50 0.08 0.00", "Cu 10.90 -0.51 0.09 0.00", "Cu -9.33 1.50 0.86 0.00", "Cu 9.42 1.48 0.86 0.00", "Cu 0.03 -2.88 3.45 0.00", "Cu -1.19 -2.88 1.27 0.00", "Cu 1.24 -2.89 1.28 0.00", "Cu -2.40 -2.88 3.48 0.00", "Cu 2.46 -2.89 3.48 0.00", "Cu -3.62 -2.88 1.33 0.00"]}}, "run_times": ["PBEsol relaxations of a clean dipole's atoms and cell, in the DFT code, 2 runs (372 atoms): 85 to 99 s each on one H200.", "PBEsol single point of a clean dipole, with a search for lower electronic states, in the DFT code, 9 runs (372 atoms): 143 to 156 s each on one H100.", "r²SCAN single point of a clean dipole, with a search for lower electronic states, in the DFT code, 9 runs (372 atoms): 243 to 261 s each on one H100.", "RPBE single point of a clean dipole, with a search for lower electronic states, in the DFT code, 9 runs (372 atoms): 147 to 163 s each on one H100."]}